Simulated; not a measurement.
{"formula": "AuSbS2", "space_group": "P-1", "property": "one free layer's structure and bands, and the energy to peel it off the crystal", "method": {"name": "r²SCAN+rVV10, with HSE06 for the gap that is marked so", "program": "dft", "known_error": "In our tests its exfoliation energies lay within the wide scatter of measurements for three crystals and 35% under the one measurement for a fourth, the gaps of 11 monolayers were on average a fifth narrower than tunnelling spectra give on a substrate (which itself narrows them), and the ionisation energies of three dichalcogenides were within 0.15 eV of the usual values on a substrate, so that with the narrow gaps their affinities came out 0.4 to 0.6 eV too large, while wide-gap BN's ionisation energy was 1.5 eV too small. Those tests were all without HSE06."}, "notes": ["The layer's other figures leave out spin–orbit coupling.", "The shortest contact between the crystal's layers is S–S.", "The layer was relaxed with about 14 Å of vacuum between its images, keeping its symmetry, and wasn't tested for distortions or unstable vibrations. Its cell is converged to about 0.3% by its stress, with any steps made between relaxations in fixed cells.", "The space group and the ground state are the bulk crystal's, as are the sizes of the errors in the later notes, though their warnings about the method hold for the layer too.", "The remaining notes are on the crystal's structure and ground state.", "The gap in r²SCAN+rVV10 is typically 20 to 30% too narrow, by our tests."], "caution": "Some of these results are doubtful; see the notes after them.", "values": {"exfoliation_energy_meV_per_Å2": 20.2, "exfoliation_energy_meV_per_atom": 120, "layer_band_gap_eV": 2.23, "layer_gap_is_direct": true, "layer_valence_top_at": "Γ", "layer_conduction_bottom_at": "Γ", "layer_band_gap_hse06_eV": 2.74, "layer_band_gap_with_spin_orbit_eV": 2.08, "layer_ionisation_energy_eV": 5.34, "layer_electron_affinity_eV": 3.11, "layer_magnetic_order": "none", "layer_thickness_between_outermost_nuclei_Å": 2.06, "layer_strain_when_freed_percent": {"least": -2.6, "greatest": 0.5}, "layer_spacing_in_the_crystal_Å": 4.29, "shortest_contact_between_layers_Å": 3.21}, "structure": {"free_layer": {"layer_group_in_its_standard_setting": "p112/a", "cell": {"a": 6.484, "b": 7.674, "gamma": 110.54}, "columns": ["element", "x", "y", "height_Å"], "atoms": [["Au", 0.75, 0.0, -0.359], ["Au", 0.25, 0.0, 0.359], ["Sb", 0.25, 0.5, -1.028], ["Sb", 0.75, 0.5, 1.028], ["S", 0.6926, 0.6942, -0.778], ["S", 0.8074, 0.3058, -0.778], ["S", 0.1926, 0.6942, 0.778], ["S", 0.3074, 0.3058, 0.778]], "relaxed_in": "r²SCAN+rVV10"}, "bulk_crystal": {"cell": {"a": 5.561, "b": 6.46, "c": 6.531, "alpha": 117.8, "beta": 84.66, "gamma": 100.7}, "sites": [["Au", "2i", 0.0389, 0.472, 0.2285], ["Sb", "2i", 0.3577, 0.1092, 0.3129], ["S", "2i", 0.2295, 0.8757, 0.8613], ["S", "2i", 0.4037, 0.7206, 0.2735]], "relaxed_in": "r²SCAN+rVV10", "starting_structure": "a calculated one from the Alexandria database"}}, "ground_state": {"method": "r²SCAN+rVV10", "program": "dft", "energy_above_hull_meV_per_atom": 86, "magnetic_order": "none"}, "notes_on_the_results": {"notes": ["Where the edges lie is less sure than the gap, since other valleys may come close.", "In HSE06, by the DFT code, at the same positions and without spin–orbit coupling, the layer's gap is 2.74 eV, direct or nearly so. The crystal's gap in HSE06 is 1.76 eV.", "In the DFT code's r²SCAN+rVV10, the layer's gap is 2.08 eV with spin–orbit coupling and 2.23 eV without.", "The remaining notes are on the crystal's structure and ground state.", "The crystal's relaxation moved far from the starting structure.", "Another structure of this formula, one built by analogy in space group C2/c, lies 39 meV per atom below the crystal."]}, "run_times": {"this_property": ["r²SCAN+rVV10 single point, 11 runs (8 atoms): from 13 s (84 k-points) to 17 s (12 k-points, cell with vacuum) on 4 vCPUs (AMD EPYC), summing to 2.8 min.", "r²SCAN+rVV10 relaxation in a fixed cell, 6 runs (8 atoms, 12 k-points, cell with vacuum): from 7 s (7 steps) to 12 s (8 steps) on 16 vCPUs (AMD EPYC), summing to 58 s.", "r²SCAN+rVV10 single point with band energies, 4 runs (8 atoms, 12 k-points, cell with vacuum): from 6 s (bands at 25 k-points) to 14 s (bands at 48 k-points) on 16 vCPUs (AMD EPYC), summing to 43 s.", "HSE06 single point with band energies (8 atoms, 12 k-points, bands at 3 k-points, cell with vacuum): 18 s on 32 vCPUs (AMD EPYC).", "HSE06 single point with band energies (8 atoms, 80 k-points, bands at 3 k-points): 20 s on 16 vCPUs (AMD EPYC).", "r²SCAN+rVV10+SOC single point with band energies, 2 runs (8 atoms, 10 k-points, cell with vacuum): 9 s (bands at 12 k-points) and 17 s (with a search for the band edges over many further k-points) on 16 vCPUs (AMD EPYC).", "Together these used 60 vCPU-minutes."]}}